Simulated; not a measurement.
{"formula": "MgAg2In", "space_group": "Fm-3m", "property": "electron–phonon coupling and superconductivity", "method": {"name": "Harmonic phonons and their coupling to the electrons by linear response in r²SCAN, without spin–orbit coupling, and then the isotropic Eliashberg equations, with an assumed μ* of 0.13, the conventional value (arXiv:cond-mat/9604124), which we take at the phonons' root mean square energy", "program": "dft", "known_error": "In our tests on 39 superconductors it gave 0.3 to 5.5 times the measured transition temperature, and typically 1.3 times, on 20 its λ was typically 1.5 times the value inferred from experiment, and a few metals that hardly superconduct, or don't, got transitions of up to 12 K."}, "notes": ["The mesh of phonons stands for a supercell 12 Å wide. The electrons' smearing of 0.4 eV, with which the phonons were calculated, can hide a weak charge-density wave. For the sums over the Fermi surface, the phonons and their coupling were interpolated onto a much denser mesh.", "A transition temperature of zero means that none was found down to 0.1 K."], "structure": {"cell": {"a": 6.69}, "sites": [["Mg", "4a", 0, 0, 0], ["Ag", "8c", 0.25, 0.25, 0.25], ["In", "4b", 0.5, 0.5, 0.5]], "relaxed_in": "r²SCAN", "starting_structure": "a calculated one from the Materials Project"}, "values": {"electron_phonon_coupling_lambda": 0.31, "lambda_by_the_element_that_moves": {"Mg": 0.04, "Ag": 0.19, "In": 0.08}, "three_lowest_branches_share_of_lambda_percent": 53, "most_strongly_coupled_share_of_the_zone_that_gives_half_of_lambda_percent": 38, "superconducting_temperature_K": 0.0, "superconducting_temperature_at_other_mu_star_K": {"0.10": 0, "0.16": 0}, "superconducting_temperature_anisotropic_K": 0.0, "sommerfeld_coefficient_with_phonon_enhancement_mJ_per_K2_per_mol_of_formula_units": 2.5, "states_of_both_spins_at_fermi_level_per_eV_per_atom": 0.2, "plasma_energy_eV": 7.7, "root_mean_square_fermi_speed_1e6_m_per_s": 1.45, "coupling_weighted_logarithmic_mean_phonon_energy_meV": 8.0, "coupling_weighted_root_mean_square_phonon_energy_meV": 12, "lambda_times_mean_square_phonon_energy_meV2": 48, "phonon_energy_below_which_half_of_lambda_lies_meV": 7.7, "highest_phonon_energy_meV": 27}, "ground_state": {"method": "r²SCAN", "program": "dft", "energy_above_hull_meV_per_atom": 0, "magnetic_order": "none"}, "notes_on_the_results": {"notes": ["With an eighth of the points on the mesh for the Fermi surface, λ comes out within 1%. The full mesh's density of states is within 3% of the converged one. The phonons' own mesh wasn't refined. At q = (0.5, 0.5, 0.5) in the reciprocal axes of the cell that is given, where a distortion would double the primitive cell, the phonons are merely interpolated, so an instability there could be missed."]}, "run_times": {"this_property": ["r²SCAN single point (4 atoms, 5×5×5 k-mesh): 4 s on 4 vCPUs (AMD EPYC).", "r²SCAN relaxation, 2 runs (4 atoms, 4 steps): 8 s (8×8×8 k-mesh) and 11 s (14×14×14 k-mesh) on 4 vCPUs (AMD EPYC).", "r²SCAN DFPT electron–phonon coupling with its ground state, Boltzmann resistivity and Eliashberg equations (4 atoms, 432 k-points, 16-point q-mesh, 16,000-point fine k- and q-mesh): 8.0 min on 16 vCPUs (AMD EPYC).", "Together these used 2.2 vCPU-hours."]}}